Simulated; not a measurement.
{"formula": "Ta6V7", "space_group": "R-3m", "property": "orbital make-up of the electronic states", "method": {"name": "r²SCAN, with Löwdin's projections of the states", "program": "our DFT code", "known_error": "In our tests on 61 crystals, our DFT code and VASP agreed within 0.05 eV on a centre and 1 point on a share nine times in ten, but another choice of orbitals often changes a share by 10 to 60% of itself, and typically moves a centre by 0.1 eV, or by 0.3 for an early metal's d and 0.7 for a metal's p."}, "notes": ["Our DFT code projects the states on free atoms' orbitals, made orthogonal by Löwdin's method, and our own script averages over energy, so counts and shares are approximate.", "A shell's centre is the mean energy of the middle 80% of its filled states, over all its element's atoms, and its marks are the means around their 10% and 90% points. Its count includes its share of the bonds, so a formally empty shell has one too.", "Energies are from the Fermi level, and states are counted down to −17 eV. A shell may have gaps between its marks, so its centre is a mean and needn't be a level. Weight in a distant band can pull a mark far out, and the centre too.", "Densities of states are of both spins, and are converged to about 5%, except beside narrow peaks and in dips. Those at the Fermi level are averaged over about 0.1 eV, so beside a steep edge they take in its tail.", "The rest of the states lies in shells that aren't named, such as most elements' outer s, or in no orbital, as between the atoms. Most metals' empty p shells aren't projected on, so their neighbours' counts and shares take in part of that weight.", "These states are calculated without spin–orbit coupling, which would split Ta 5d."], "values": {"filled_shells": {"Ta 5d": {"electrons_per_atom": 4.0, "centre_eV": -1.7, "lower_mark_eV": -3.6, "upper_mark_eV": -0.5}, "V 3d": {"electrons_per_atom": 4.0, "centre_eV": -1.32, "lower_mark_eV": -3.2, "upper_mark_eV": -0.4}}, "states_at_the_fermi_level_per_eV_per_atom": 1.06, "mean_states_per_eV_per_atom_in_ranges_from_the_fermi_level": {"−1.5 to 0 eV": 1.77, "−0.3 to 0 eV": 1.11, "0 to 0.3 eV": 0.71, "0 to 1.5 eV": 0.76}, "shares_at_the_fermi_level_percent": {"V 3d": 48, "Ta 5d": 33, "the rest": 19}, "states_at_the_fermi_level_per_eV_per_atom_of_its_element": {"Ta 5d": 0.77, "V 3d": 0.94}}, "structure": {"cell": {"a": 5.014, "c": 27.91}, "sites": [["Ta", "6c", 0, 0, 0.1672], ["Ta", "6c", 0, 0, 0.3513], ["Ta", "6c", 0, 0, 0.4543], ["V", "3a", 0, 0, 0], ["V", "18h", 0.1657, 0.8343, 0.7408]], "relaxed_in": "r²SCAN", "starting_structure": "a calculated one from the Open Quantum Materials Database"}, "ground_state": {"method": "r²SCAN", "program": "our DFT code", "energy_above_hull_meV_per_atom": 20, "magnetic_order": "none"}, "notes_on_the_results": {"notes": ["Within 1.5 eV of the Fermi level the density of states, per eV and atom and averaged over about 0.1 eV, is highest (2.50) at −0.80 eV. It stays above half of that from −1.68 to −0.38 eV, which reaches beyond those 1.5 eV. Within 1.5 eV of the Fermi level it is lowest (0.49) at +0.45 eV."]}, "run_times": {"this_property": ["Our DFT code, r²SCAN single point with density of states (13 atoms, 8×8×8 k-mesh, 15×15×15 k-mesh for the density of states): 41 s on 16 vCPUs (AMD EPYC)."]}}